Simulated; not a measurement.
{"formula": "HfSi", "space_group": "Pnma", "property": "relaxed structure and ground state", "method": {"name": "LAK", "program": "VASP 6.6.1", "in_general": "The crystal is relaxed with density functional theory in VASP, a plane-wave PAW code, using LAK, a meta-GGA functional, with spin. DFT starts from a learned potential's guess (PET-MAD or PET-OMat) where that lies near the starting structure, and from the starting structure too where the guess goes far. A few collinear magnetic orders are tried wherever a moment survives, and the relaxation keeps the starting symmetry unless such an order lowers it. All this is at 0 K, for perfectly ordered crystals, without zero-point energy, spin–orbit coupling, a Hubbard U or long-range dispersion forces. VASP gives the energies, forces and stresses, and our own optimiser moves the atoms and the cell, with the stress corrected for the finite cutoff."}, "values": {"volume_Å3_per_atom": 17.27, "density_g_per_cm3": 9.93, "formation_energy_eV_per_atom": -0.775, "band_gap_eV": 0.0, "magnetic_order": "none"}, "structure": {"cell": {"a": 6.929, "b": 3.79, "c": 5.26}, "sites": [["Hf", "4c", 0.1752, 0.25, 0.1248], ["Si", "4c", 0.0427, 0.25, 0.6375]], "relaxed_in": "LAK", "starting_structure": "a measured one from the Crystallography Open Database", "before_relaxation": {"space_group": "Pnma", "cell": {"a": 6.889, "b": 3.772, "c": 5.223}, "sites": [["Hf", "4c", 0.178, 0.25, 0.124], ["Si", "4c", 0.04, 0.25, 0.63]]}}, "measured": ["Measured at an unlisted temperature: a = 6.889 Å, b = 3.772 Å and c = 5.223 Å (Russian Metallurgy, page 128, 1969; COD 1538648). The relaxed volume is 1.8% larger. In the measured cell, the relaxed fractional coordinates put every atom within 0.05 Å of its measured place."], "notes_on_the_results": {"notes": ["Relaxed HfSi: space group Pnma, 8 atoms in the primitive cell, 17.27 Å³ per atom, 9.93 g/cm³", "Neighbours: Hf has 7 Si at 2.72 to 2.90 Å and 6 Hf (2 at 3.35 and 4 at 3.40 Å). Si has 2 Si at 2.46 Å (101° apart) and 7 Hf at 2.72 to 2.90 Å.", "Formation energy: −0.775 eV per atom, from hcp Hf (space group P6_3/mmc) and Si (space group Fd-3m).", "Magnetism: no moments. No lower state came from starting with parallel spins.", "Band gap (LAK): none, as the valence and conduction bands overlap, by at least 0.56 eV. The density of states at the Fermi level, averaged over about 0.1 eV, is 0.19 per eV per atom."]}, "run_times": {"this_calculation": ["VASP, LAK single point, 4 runs (8 atoms): from 51 s (168 k-points, light settings) to 18 min (168 k-points, spin-polarised, light settings) on 4 vCPUs (AMD EPYC), summing to 30 min.", "The learned potential PET-OMat, finite-difference Hessian to precondition DFT's relaxation, 2 runs (8 atoms): 8 to 10 s each on 4 vCPUs (Intel Xeon).", "VASP, LAK relaxation, 2 runs (8 atoms): 2.3 min (144 k-points, 4 steps) and 4.1 min (360 k-points, 3 steps) on 16 vCPUs (AMD EPYC).", "VASP, LAK single point with band energies (8 atoms, 320 k-points, bands at 725 k-points): 8.0 min on 16 vCPUs (AMD EPYC).", "Together these used 5.8 vCPU-hours."]}}